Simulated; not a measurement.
{"formula": "Zr2CSe", "space_group": "R3m", "property": "optical response and colour of a metal", "method": {"name": "r²SCAN", "program": "dft", "known_error": "In our tests on 21 metals, its reflectance near 633 nm missed the measured one by 4 percentage points in the median, but by 19 to 28 in copper, TiN and AuAl₂, and in an earlier test by 38 in VN."}, "notes": ["The spectrum is that of independent particles, without local fields or spin–orbit coupling. The free electrons' damping isn't calculated, but taken as 0.1 eV. The transitions between bands are smeared by 0.1 eV, and their lifetimes, which would smooth peaks and dips, are left out.", "A reflectance is a flat surface's at normal incidence, and the colour is that of its mirror reflection in daylight. They and ε are means over polarisations. The film is free-standing and has that mean ε, and the sunlight is AM1.5G. The sphere is far smaller than the wavelength, and a value for a range is a mean over photon energy. The dip is the lowest clear local minimum from 390 to 750 nm, and its place is only rough.", "The lowest plasmon is taken as the first energy at which ε₁ rises through zero with an ε₂ under 2, or under 5 if that zero is sharp. The strongest peak of energy loss can lie far higher. Over 8 eV ε₁ often grazes zero, so the plasmon can be many eV wide, and another zero could have counted. Its energy hasn't been tested against measurement."], "caution": "The crystal's structure or ground state is in some doubt; see the notes after the results.", "values": {"unscreened_plasma_energy_of_free_electrons_eV": 1.71, "least_unscreened_plasma_energy_over_polarisations_eV": 1.35, "polarisation_of_plasmon_and_onset": "across c", "lowest_plasmon_eV": 19.66, "interband_onset_eV": null, "reflectance_percent": {"450 nm": 33, "550 nm": 40, "633 nm": 42, "650 nm": 43}, "permittivity_at_633_nm": {"ε1": 4.1, "ε2": 13}, "dip_in_reflectance": {"wavelength_nm": 460, "reflectance_percent": 33}, "interband_ε2": {"0.5 eV": 25, "0.75 eV": 36, "1 eV": 37, "1.25 eV": 25, "1.5 eV": 18, "2 eV": 12, "3 eV": 10, "5 eV": 9.7}, "colour_CIELAB": {"L*": 69, "a*": 1, "b*": 7, "C*": 7}, "sunlight_absorbed_by_an_opaque_piece_percent": 53, "daylight_through_a_10_nm_film_percent": 37, "width_of_hyperbolic_range_eV": 0.0, "absorption_of_a_small_sphere_in_water_um2_per_um3": {"400 to 700 nm": 14, "700 to 1350 nm": 6.0}, "mean_interband_ε2_from_800_to_2500_nm": 30}, "structure": {"cell": {"a": 3.462, "c": 19.038}, "sites": [["Zr", "3a", 0, 0, 0], ["Zr", "3a", 0, 0, 0.2048], ["C", "3a", 0, 0, 0.5982], ["Se", "3a", 0, 0, 0.7685]], "relaxed_in": "r²SCAN", "starting_structure": "a calculated one from the Alexandria database"}, "ground_state": {"method": "r²SCAN", "program": "dft", "energy_above_hull_meV_per_atom": 22, "magnetic_order": "none"}, "notes_on_the_results": {"notes": ["The free electrons' plasma energy is 1.71 eV (1.9 across c and 1.4 along c). The plasmon is given for light polarised across c, where the crystal conducts best. That polarisation's ε₁ first rises through zero at 0.23 eV, but with an ε₂ of 27 that is too damped to count as a plasmon. The lowest zero that is sharp, or has little loss, is the plasmon at 19.66 eV.", "Up to 8 eV, the mean ε₂ of the transitions between bands has local peaks of 44 at 0.9 eV and 13 at 4.2 eV. For light polarised across c, the ε₂ of the transitions between bands is already over 1 at 0.3 eV, the lowest energy that is looked at, so no onset is given. A clear window, in which it stays under 1 just above the plasmon, is looked for only where the plasmon lies under 5 eV.", "At 633 nm, depending on the polarisation, it reflects 43% across c and 41% along c, a contrast of 2 points.", "Between 0.5 and 5 eV, a small sphere of it in water absorbs with its most prominent peak at 2.56 eV, where its cross-section for each volume is 17 μm² per μm³ and ε is 3.3 + 8.5i for the polarisation that absorbs most. By 5 eV that cross-section has risen further, to 40. The sphere's plasmon needs ε₁ near −3.5 and a small ε₂.", "From 6.25 eV to 6.74 eV, ε₁ is negative for one polarisation and positive for another, and that is the widest of several such stretches. But to count as hyperbolic it has to be larger in size than ε₂ in both, and no such range is 0.05 eV wide. Within that stretch it comes nearest at 6.47 eV, where ε is −0.64 + 8.4i across c and 0.75 + 10i along c.", "The remaining notes are on the crystal's structure and ground state.", "The crystal lies 22 meV per atom above another structure of this formula, one built by analogy with a form of Zr₂CS, in space group P6_3/mmc."]}, "run_times": {"this_property": ["r²SCAN single point with independent-particle optics (4 atoms, 1,323 k-points, 54 bands, k·p interpolation between the k-points): 38 s on 4 vCPUs (AMD EPYC)."]}}